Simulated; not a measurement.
{"formula": "Sr4InBi8", "space_group": "Pmm2", "property": "plasma frequency and Fermi velocity", "method": {"name": "r²SCAN+rVV10", "program": "The DFT code and BoltzTraP2 26.3.1", "known_error": "In our tests on 28 metals, its plasma frequencies missed the measured ones by 13% in the median and were mostly too high, most of all in the magnets Fe and FeSn, at 1.7 and 2.6 times the measured."}, "notes": ["BoltzTraP2 interpolated the bands from 1560 irreducible k-points. The sums over the Fermi surface are at 300 K, without spin–orbit coupling. The plasma frequency is Drude's, unscreened. All electrons are taken to have one mean free path λ, which isn't calculated. Correlations that make electrons heavier are left out."], "structure": {"cell": {"a": 4.584, "b": 4.988, "c": 19.161}, "sites": [["Sr", "1a", 0, 0, 0], ["Sr", "1b", 0, 0.5, 0.4603], ["Sr", "1c", 0.5, 0, 0.1851], ["Sr", "1d", 0.5, 0.5, 0.6811], ["In", "1a", 0, 0, 0.7551], ["Bi", "1a", 0, 0, 0.3292], ["Bi", "1a", 0, 0, 0.5999], ["Bi", "1b", 0, 0.5, 0.1544], ["Bi", "1b", 0, 0.5, 0.8556], ["Bi", "1c", 0.5, 0, 0.4801], ["Bi", "1c", 0.5, 0, 0.8589], ["Bi", "1d", 0.5, 0.5, 0.0395], ["Bi", "1d", 0.5, 0.5, 0.3142]], "relaxed_in": "r²SCAN+rVV10", "starting_structure": "a calculated one from the Alexandria database"}, "values": {"plasma_frequency_eV": 3.7, "rms_fermi_velocity_1e5_m_per_s": 7.48, "resistivity_times_mean_free_path_1e-16_ohm_m2": 30.4, "lowest_plasma_frequency_eV": 1.48, "highest_plasma_frequency_eV": 4.6, "resistivity_times_mean_free_path_along_best_axis_1e-16_ohm_m2": 22.0, "resistivity_times_mean_free_path_along_worst_axis_1e-16_ohm_m2": 112}, "ground_state": {"method": "r²SCAN+rVV10", "program": "dft", "energy_above_hull_meV_per_atom": 77, "magnetic_order": "none"}, "notes_on_the_results": {"notes": ["The plasma frequency is 4.60 eV along b, 4.20 along a and 1.48 along c, with a root mean square of 3.70. On their own k-mesh, these sums have 0.32 states per eV and atom at the Fermi level.", "The resistivity times λ is 22.0 × 10⁻¹⁶ Ω m² along b, 22.6 along a and 112 along c, with a harmonic mean of 30.4."]}, "run_times": {"this_property": ["r²SCAN+rVV10 single point with band energies, 9 runs (13 atoms, 96 k-points): from 20 s (bands at 45 k-points) to 2.4 min (bands at 1,560 k-points) on 16 vCPUs, summing to 9.2 min.", "BoltzTraP2, band interpolation and Boltzmann transport, 5 runs (13 atoms, 8 bands): from 4 s (45 irreducible k-points) to 16 s (1,560 irreducible k-points) on 4 vCPUs (AMD EPYC), summing to 36 s.", "Together these used 2.5 vCPU-hours."]}}